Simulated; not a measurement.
{"series": "Sb on Al's site in AlP, at each charge, as a scatterer of heat", "what_changes": "the charge", "about": "These values are gathered from the members' own records, and the series may have further members that aren't given here. A pair of members is compared in the methods that have both. The methods disagree on it if two put it in opposite orders, each by more than any stated margin, and it's otherwise too close to tell if one is within that margin. Signs are counted likewise. A percentage is null where the mean size is within the margin. Agreement between methods doesn't show that they're right.", "quantities": [{"quantity": "the thermal resistivity that 1e20 defects per cm³ add at 300 K, in m K/kW", "methods_and_checks": ["Each value is from VASP's force constants in that method, our T-matrix for one defect, and phono3py's Boltzmann equation, with our own sum over the three lowest branches. HSE06 and PBEsol take part of their force constants from r²SCAN, so the three aren't independent. Scattering by free carriers is left out, and for dopants that give them the measured added resistivity is typically four times r²SCAN's. For other impurities r²SCAN's is typically off by a factor of 1.6, either way. Both missed our pass mark of 1.5. Defects nearly always lower the conductivity, so the tally of signs says little here."], "members": [{"member": "a charge of +2", "r²SCAN": 13.4, "HSE06": 13.2, "PBEsol": 14.7}, {"member": "a charge of 0", "note": "It's rough in HSE06 and PBEsol, for a reason that its own record gives.", "r²SCAN": 23.2, "HSE06": 25.6, "PBEsol": 24.5}], "agreement": {"all methods": {"on_each_member's_sign": {"agree": 2, "disagree": 0}, "on_each_pair's_order": {"agree": 1, "disagree": 0}}, "HSE06 against r²SCAN": {"on_each_member's_sign": {"agree": 2, "disagree": 0}, "on_each_pair's_order": {"agree": 1, "disagree": 0}, "mean_difference": 1.1, "mean_absolute_difference_as_percent_of_the_mean_size": 7.1, "mean_absolute_difference_in_changes_between_members_as_percent_of_their_mean_size": 26.5}, "PBEsol against r²SCAN": {"on_each_member's_sign": {"agree": 2, "disagree": 0}, "on_each_pair's_order": {"agree": 1, "disagree": 0}, "mean_difference": 1.3, "mean_absolute_difference_as_percent_of_the_mean_size": 7.1, "mean_absolute_difference_in_changes_between_members_as_percent_of_their_mean_size": 0.0}}}, {"quantity": "the fall in the conductivity, as a mean over directions, at 300 K with 1e20 defects per cm³, in per cent", "methods_and_checks": ["Each value is from VASP's force constants in that method, our T-matrix for one defect, and phono3py's Boltzmann equation, with our own sum over the three lowest branches. HSE06 and PBEsol take part of their force constants from r²SCAN, so the three aren't independent. Scattering by free carriers is left out, and for dopants that give them the measured added resistivity is typically four times r²SCAN's. For other impurities r²SCAN's is typically off by a factor of 1.6, either way. Both missed our pass mark of 1.5. Defects nearly always lower the conductivity, so the tally of signs says little here."], "members": [{"member": "a charge of +2", "r²SCAN": 59.0, "HSE06": 58.5, "PBEsol": 55.3}, {"member": "a charge of 0", "note": "It's rough in HSE06 and PBEsol, for a reason that its own record gives.", "r²SCAN": 71.4, "HSE06": 73.2, "PBEsol": 67.3}], "agreement": {"margin": 1.0, "all methods": {"on_each_member's_sign": {"agree": 2, "disagree": 0}, "on_each_pair's_order": {"agree": 1, "disagree": 0}}, "HSE06 against r²SCAN": {"on_each_member's_sign": {"agree": 2, "disagree": 0}, "on_each_pair's_order": {"agree": 1, "disagree": 0}, "mean_difference": 0.65, "mean_absolute_difference_as_percent_of_the_mean_size": 1.8, "mean_absolute_difference_in_changes_between_members_as_percent_of_their_mean_size": 18.5}, "PBEsol against r²SCAN": {"on_each_member's_sign": {"agree": 2, "disagree": 0}, "on_each_pair's_order": {"agree": 1, "disagree": 0}, "mean_difference": -3.9, "mean_absolute_difference_as_percent_of_the_mean_size": 6.0, "mean_absolute_difference_in_changes_between_members_as_percent_of_their_mean_size": 3.2}}}, {"quantity": "the guest's mean stiffness against being moved alone, as a change in per cent from that of the atom that it replaces", "methods_and_checks": ["Each value is from VASP's force constants in that method, our T-matrix for one defect, and phono3py's Boltzmann equation, with our own sum over the three lowest branches. HSE06 and PBEsol take part of their force constants from r²SCAN, so the three aren't independent. Scattering by free carriers is left out, and for dopants that give them the measured added resistivity is typically four times r²SCAN's. For other impurities r²SCAN's is typically off by a factor of 1.6, either way. Both missed our pass mark of 1.5."], "members": [{"member": "a charge of +2", "r²SCAN": 20.0, "HSE06": 27.0, "PBEsol": 18.0}, {"member": "a charge of 0", "note": "It's rough in HSE06 and PBEsol, for a reason that its own record gives.", "r²SCAN": -20.0, "HSE06": -17.0, "PBEsol": -19.0}], "agreement": {"margin": 2.0, "all methods": {"on_each_member's_sign": {"agree": 2, "disagree": 0}, "on_each_pair's_order": {"agree": 1, "disagree": 0}}, "HSE06 against r²SCAN": {"on_each_member's_sign": {"agree": 2, "disagree": 0}, "on_each_pair's_order": {"agree": 1, "disagree": 0}, "mean_difference": 5.0, "mean_absolute_difference_as_percent_of_the_mean_size": 25.0, "mean_absolute_difference_in_changes_between_members_as_percent_of_their_mean_size": 10.0}, "PBEsol against r²SCAN": {"on_each_member's_sign": {"agree": 2, "disagree": 0}, "on_each_pair's_order": {"agree": 1, "disagree": 0}, "mean_difference": -0.5, "mean_absolute_difference_as_percent_of_the_mean_size": 7.5, "mean_absolute_difference_in_changes_between_members_as_percent_of_their_mean_size": 7.5}}}]}